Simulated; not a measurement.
{"formula": "La3MgO", "space_group": "Cmmm", "property": "orbital make-up of the electronic states", "method": {"name": "r²SCAN+rVV10, with Löwdin's projections of the states", "program": "our DFT code", "known_error": "In our tests on 61 crystals, our DFT code and VASP agreed within 0.05 eV on a centre and 1 point on a share nine times in ten, but another choice of orbitals often changes a share by 10 to 60% of itself, and typically moves a centre by 0.1 eV, or by 0.3 for an early metal's d and 0.7 for a metal's p."}, "notes": ["Our DFT code projects the states on free atoms' orbitals, made orthogonal by Löwdin's method, and our own script averages over energy, so counts and shares are approximate.", "A shell's centre is the mean energy of the middle 80% of its filled states, over all its element's atoms, and its marks are the means around their 10% and 90% points. Its count includes its share of the bonds, so a formally empty shell has one too.", "What a shell has below the lowest energy that is counted, as in the 2s bands of N, O and F, is left out, so its count can be short.", "Energies are from the Fermi level, and states are counted down to −12 eV. A shell may have gaps between its marks, so its centre is a mean and needn't be a level. Weight in a distant band can pull a mark far out, and the centre too.", "Densities of states are of both spins, and are converged to about 5%, except beside narrow peaks and in dips. Those at the Fermi level are averaged over about 0.1 eV, so beside a steep edge they take in its tail.", "The rest of the states lies in shells that aren't named, such as most elements' outer s, or in no orbital, as between the atoms. Most metals' empty p shells aren't projected on, so their neighbours' counts and shares take in part of that weight.", "The d shell of La is wide enough to take in part of the neighbours' states, so its weight in the filled states and at the Fermi level can be too high.", "The f shell of La is empty in the free atom, so its count is mixed in from other states, and its weight in the filled states and at the Fermi level depends much on the projection."], "values": {"filled_shells": {"La 5d": {"electrons_per_atom": 2.2, "centre_eV": -1.24, "lower_mark_eV": -4.7, "upper_mark_eV": -0.2}, "La 4f": {"electrons_per_atom": 0.1, "centre_eV": -1.9, "lower_mark_eV": -5.3, "upper_mark_eV": -0.1}, "O 2p": {"electrons_per_atom": 4.7, "centre_eV": -5.27, "lower_mark_eV": -5.9, "upper_mark_eV": -4.6}}, "states_at_the_fermi_level_per_eV_per_atom": 0.78, "mean_states_per_eV_per_atom_in_ranges_from_the_fermi_level": {"−1.5 to 0 eV": 0.88, "−0.3 to 0 eV": 0.81, "0 to 0.3 eV": 0.8, "0 to 1.5 eV": 1.09}, "shares_at_the_fermi_level_percent": {"La 5d": 75, "La 4f": 8, "O 2p": 1, "the rest": 16}, "states_at_the_fermi_level_per_eV_per_atom_of_its_element": {"La 5d": 0.97, "La 4f": 0.1, "O 2p": 0.05}}, "structure": {"cell": {"a": 7.272, "b": 14.536, "c": 5.1}, "sites": [["La", "4e", 0.25, 0.25, 0], ["La", "4g", 0.2409, 0, 0], ["La", "4j", 0, 0.128, 0.5], ["Mg", "4j", 0, 0.3794, 0.5], ["O", "4i", 0, 0.1306, 0]], "relaxed_in": "r²SCAN+rVV10", "starting_structure": "a calculated one from the Alexandria database"}, "ground_state": {"method": "r²SCAN+rVV10", "program": "our DFT code", "energy_above_hull_meV_per_atom": 52, "magnetic_order": "none"}, "notes_on_the_results": {"notes": ["Within 1.5 eV of the Fermi level the density of states, per eV and atom and averaged over about 0.1 eV, is highest (1.46) at +1.40 eV. Within 1.5 eV of the Fermi level it is lowest (0.36) at the lower end of that range.", "The remaining notes are on the crystal's structure and ground state.", "The crystal lies 52 meV per atom above another structure of this formula, one from Alexandria in space group Pm-3m."]}, "run_times": {"this_property": ["Our DFT code, r²SCAN+rVV10 single point with density of states (10 atoms, 252 k-points, 1,300-point k-mesh for the density of states): 32 s on 16 vCPUs (AMD EPYC)."]}}